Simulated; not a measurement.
{"formula": "CaAgSF", "space_group": "P4/nmm", "property": "electric field gradients and quadrupole couplings", "method": {"name": "r²SCAN", "program": "dft", "known_error": "In our tests on 74 crystals, 83 quadrupole couplings of various elements lay typically 10% from the measured ones, and within 25% four times in five, though small ones can be far off."}, "notes": ["The gradients are for atoms at rest. Vzz is the tensor's principal value of largest size. A coupling is the size of eQVzz/h, for the isotope's tabulated quadrupole moment Q (Stone, IAEA, INDC(NDS)-0833, 2021).", "The remaining notes are on the crystal's structure and ground state.", "r²SCAN puts Cu's and Ag's filled d levels too high, so such a compound's gap is typically 0.6 to 1.1 eV too narrow, and can close."], "structure": {"origin_choice": 2, "cell": {"a": 3.913, "c": 8.941}, "sites": [["Ag", "2a", 0.75, 0.25, 0], ["Ca", "2c", 0.25, 0.25, 0.3554], ["S", "2c", 0.25, 0.25, 0.7931], ["F", "2b", 0.75, 0.25, 0.5]], "relaxed_in": "r²SCAN", "starting_structure": "a calculated one from the Alexandria database"}, "values": {"sites": {"Ag": {"Vzz_1e21_V_per_m2": -1.86, "asymmetry": 0.0}, "Ca": {"Vzz_1e21_V_per_m2": 1.46, "asymmetry": 0.0, "isotope": "43Ca", "quadrupole_coupling_size_MHz": 1.44, "highest_NQR_line_MHz": 0.308}, "S": {"Vzz_1e21_V_per_m2": 4.86, "asymmetry": 0.0, "Vzz_axis": "along c", "isotope": "33S", "quadrupole_coupling_size_MHz": 8.15, "highest_NQR_line_MHz": 4.08}, "F": {"Vzz_1e21_V_per_m2": 0.27, "asymmetry": 0.0}}}, "ground_state": {"method": "r²SCAN", "program": "dft", "energy_above_hull_meV_per_atom": 39, "magnetic_order": "none"}, "notes_on_the_results": {"notes": ["By Löwdin's projections, S's p orbital along the axis of Vzz holds 1.60 electrons, and the two across it 1.69 each on average. These counts move charge from anions to cations, so they compare only between sites with like neighbours, and to about 0.03 electron. In our tests an imbalance of under 0.2 electron followed the gradient poorly."]}, "run_times": {"this_property": ["r²SCAN single point with electric field gradients (8 atoms, 294 k-points): 8 s on 4 vCPUs (AMD EPYC).", "r²SCAN single point (8 atoms, 294 k-points): 10 s on 4 vCPUs (AMD EPYC).", "Together these used 72 vCPU-seconds."]}}